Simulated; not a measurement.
{"property": "capture of carriers at a defect's level", "host": "β-Si₃N₄", "formula": "Si3N4", "space_group": "P6_3/m", "defect": "P on a site of N", "symbol": "P_N", "level": "(-1/-2)", "lies_on": "site 2 of N's 2 kinds (3 Si at a mean 1.74 Å in the crystal)", "method": "Every value is calculated by DFT, and not measured, in our plane-wave PAW DFT code. Each is under its method's name: the screened hybrid HSE06; DD-r²SCAN, which is r²SCAN with a share of 1/ε∞ = 0.248 of unscreened exact exchange; the middle-range hybrid HISS; or plain r²SCAN, whose gap is too narrow. The cell has 168 sites, on r²SCAN's lattice, with one mean-value k-point and smooth cutoffs centred on 480 eV (HSE06 and HISS) and 510 eV (DD-r²SCAN and r²SCAN). Each charge's start came from a search of many sites, shapes and spins in r²SCAN and HSE06. HSE06 relaxed those starts. To find two states that a downhill path joins, one charge's structure is then given the other charge and relaxed. Each method relaxed both states at those spins, and followed each along the line through the minima, with closed shells kept unpolarised. Lower electronic states were searched for at both minima's structures, and not at the other points. The points take a looser SCF tolerance than the default, which moved a test's energy by under 0.2 meV. Where the carrier leaves its orbital on the defect, the difference of the two curves is extended as a straight line. Levels have Kumagai and Oba's correction (Phys. Rev. B 89, 195205), and count from that method's own band edges. The ions beyond the cell are added, as a second vibration that a point charge displaces, to the relaxation energies, Huang–Rhys factors, light, barriers and cross-sections. Cross-sections follow Alkauskas, Yan and Van de Walle (Phys. Rev. B 90, 075202), on each method's anharmonic curves. All take HSE06's electron–phonon coupling with the bands within 26 meV of the edge, uncorrected for the cell's charge, and a point charge's Sommerfeld factor at HSE06's harmonic mean mass. That analysis is by our own code. There is no spin–orbit coupling, dispersion term, vibrational entropy or narrowing of the gap by vibrations.", "lab_check": {"result": "This kind missed most of the marks that were set before it was compared with measurements. Only its levels passed. The figures are HSE06's, mostly for Si, Ge and GaN, and no gate oxide or silicon nitride was checked.", "levels": "Passed in HSE06 and DD-r²SCAN, and missed in the other two. 55 of 57 were found, and missed by 0.13 eV on average (10% of the gap), and by up to 0.67. DD-r²SCAN's missed by 0.13, HISS's by 0.18 and r²SCAN's by 0.28. Differences within a host missed by 0.14 eV, which is 90% of their mean size, though those over 0.2 eV had the right sign in 93% of pairs. The only three in oxides (Ga₂O₃ and ZnO) were all about 0.4 eV too shallow (34 to 71% of their depth). HSE06's gaps of GaN and AlN are 8% too narrow, and the other hybrids' 5 to 16% too wide. Oxides' gaps may be further off.", "relaxation_energies": "Missed. 20 were too large by 0.17 eV on average (53% of the measured mean), as an offset and not a factor, and the other hybrids' were larger still. In GaN about 0.07 eV of that comes from how the measured ones are defined. Changes within a host were good to 28%, and those over 0.1 eV had the right sign in 96% of pairs. Ten phonon energies were 37% too low, largely as they leave out the ions beyond the cell.", "light": "Missed. All 16 energies were too low, by 0.45 eV on average (17%; DD-r²SCAN's missed by 12% and HISS's by 11%) and by up to 1.3 in ZnO, though changes over 0.2 eV within a host all had the right sign. Ten widths in GaN were within 11% on average, but their order was unreliable.", "cross_sections": "Missed badly. 30 of 44 got a value. The 16 that release under three times their relaxation energy were off by a median factor of 10, and by up to 10⁵. The other 14 were off by a median factor of about 6,000, and by up to 10¹⁰ or more, nearly all too low, as were all 7 at attractive centres.", "barriers": "Missed. The cross-sections' own had a value for only 11, which missed by 0.02 eV on average, or as much as their size. Of the 16 classical barriers on the curves, 8 were under 0.1 eV, and the rest were 0.12 to 2.3 eV. So a high barrier or a small cross-section here doesn't show that the real capture is slow."}, "known_error": "A random sample, of 69 levels of 25 defects, was repeated in HSE06 in a cell about twice as large, at one k-point. In gaps over 2 eV the levels moved by 0.3% of the gap on average, the relaxation energies by 1.5% of their mean and the barriers by 5% of theirs. In narrower gaps those were 1.3%, 7% and 27%, the last mostly in a few cases. Cross-sections typically moved under twofold, but at worst by over 10⁵ (in Ge). By the later, fuller set of those repeats, about one in nine distances between the minima, and one in seven Huang–Rhys factors, moved by 10% or more. Searching 26 crossings in all coordinates changed their barriers by about 20% of their mean, and lowered 5 by over 0.1 eV. In a small cell, VASP's HSE06 repeated 172 sums of the two relaxation energies to 0.3% of their mean in the wider gaps, and to 0.5% in the narrower. In one more it ended in another electronic state, and was 55% higher. A barrier that rests on an extended curve is rough. Searching 47 defects again, with three times the random moves, found a state that was over 0.1 eV lower at 5 of their 154 stable charges (3%), all in oxides.", "definitions": "Q is the mass-weighted distance along the straight line from the higher charge's minimum (x = 0) to the lower's (x = 1). A charge's relaxation energy is its energy at the other's structure above its own minimum. Its phonon energy is from the cell's curvature along Q about that minimum, and its Huang–Rhys factor counts the phonons in its relaxation. A barrier on the curves is the least classical energy at which the two states meet, with the carrier at its band's edge. Tunnelling or a crossing off the line can make a real activation energy far lower, and a repulsive centre's field adds to it. Marcus's is (released − λ)²/4λ, for the mean relaxation energy λ, where the two are within twofold. A capture is inverted if it releases more than the final charge's relaxation energy. Light's energies are vertical ones, between the level and that band's edge. They're given where they lie in the gap and both charges keep the carrier on the defect, and don't show that it glows. A width is at half height, for a Gaussian. It takes one vibration along the line for all those in the cell, and so is narrower than they would give wherever soft and stiff ones both take part. A cross-section is for direct capture by many phonons alone, into one final structure, and is the coefficient over √(3kT/m), with the density-of-states mass. It leaves out capture through excited or hydrogen-like states, other vibrations, Auger capture and light, so a real one can be far larger. The carrier is taken to be in its band, though many oxides trap holes by themselves. A host's atom between the sites, with an empty site beside it, has sometimes just swung aside by about 1 Å, with its bonds whole. A small v is a vacancy.", "notes_with_values_in_HSE06_unless_they_name_another_method": ["Some of these results are doubtful; see the notes after them."], "band_gap_eV": {"HSE06": 5.77, "DD-r²SCAN": 6.95, "HISS": 6.62, "r²SCAN": 4.99}, "level_above_valence_band_eV": {"HSE06": 3.67, "DD-r²SCAN": 4.4, "HISS": 4.35, "r²SCAN": 3.12}, "distance_between_the_minima_u½Å": {"HSE06": 2.15, "DD-r²SCAN": 2.14, "HISS": 2.21, "r²SCAN": 2.05}, "longest_move_of_an_atom_Å": {"HSE06": 0.35, "DD-r²SCAN": 0.35, "HISS": 0.36, "r²SCAN": 0.33}, "part_of_each_relaxation_energy_from_ions_beyond_the_cell_eV": 0.21, "states": [{"charge": -1, "net_spin_μB": 1, "structure_in_HSE06": "One Si lies between the sites, with 2 N at 1.72 to 1.74 Å and 1 P at 2.11 Å. One P lies 0.47 Å from a 3-fold site of N, with 3 Si at 2.10 to 2.12 Å and 1 N at 2.62 Å. A 4-fold site of Si is empty, 1.28 Å from the Si and 1.59 Å from the P. Those two atoms are 2.11 Å apart.", "relaxation_energy_eV": {"HSE06": 0.93, "DD-r²SCAN": 1.0, "HISS": 1.03, "r²SCAN": 0.89}, "phonon_energy_meV": {"HSE06": 36, "DD-r²SCAN": 37, "HISS": 36, "r²SCAN": 37}, "Huang_Rhys_factor": {"HSE06": 22.0, "DD-r²SCAN": 23.0, "HISS": 24.0, "r²SCAN": 20.0}}, {"charge": -2, "net_spin_μB": 0, "structure_in_HSE06": "One Si lies between the sites, with 2 N at 1.82 to 1.87 Å and 1 P at 2.22 Å. One P lies 0.47 Å from a 3-fold site of N, with 3 Si at 2.09 to 2.22 Å and 1 N at 2.60 Å. A 4-fold site of Si is empty, 1.62 Å from the Si and 1.47 Å from the P. Those two atoms are 2.22 Å apart.", "relaxation_energy_eV": {"HSE06": 1.07, "DD-r²SCAN": 1.12, "HISS": 1.16, "r²SCAN": 1.02}, "phonon_energy_meV": {"HSE06": 41, "DD-r²SCAN": 42, "HISS": 42, "r²SCAN": 41}, "Huang_Rhys_factor": {"HSE06": 23.0, "DD-r²SCAN": 23.0, "HISS": 24.0, "r²SCAN": 21.0}}], "electron_capture": {"reaction": "P_N(-1) + e⁻ → P_N(-2)", "centre": "repulsive", "energy_released_eV": {"HSE06": 2.1, "DD-r²SCAN": 2.55, "HISS": 2.27, "r²SCAN": 1.87}, "Marcus's_barrier_eV": {"HSE06": 0.3, "DD-r²SCAN": 0.53, "HISS": 0.32, "r²SCAN": 0.22}, "emitted_light_eV": {"HSE06": 1.03, "DD-r²SCAN": 1.44, "HISS": 1.11, "r²SCAN": 0.85}, "its_width_at_0_K_eV": {"HSE06": 0.58, "DD-r²SCAN": 0.59, "HISS": 0.6, "r²SCAN": 0.57}, "absorbed_light_that_frees_the_carrier_eV": {"HSE06": 3.03, "DD-r²SCAN": 3.55, "HISS": 3.31, "r²SCAN": 2.76}, "doubts_on_the_cross_section": "With the coupling at P_N(-1) instead, HSE06 gives 3e-20 cm².", "direct_multiphonon_cross_section_at_300_K_cm²": {"HSE06": 9.8e-19, "DD-r²SCAN": 1.8e-20, "HISS": 5.7e-19, "r²SCAN": 3.3e-18}, "its_range_among_the_hybrids_in_decades": 1.7, "in_HSE06": {"coupling_eV_per_u½Å": 0.089, "coupling_taken_at": "P_N(-2)", "Sommerfeld_factor_at_300_K": 0.0019, "coefficient_at_300_K_cm³_per_s": 1.4e-11, "cross_section_cm²": {"150 K": 5.6e-20, "450 K": 5.6e-18}, "its_activation_energy_near_300_K_eV": 0.11}}, "hole_capture": {"reaction": "P_N(-2) + h⁺ → P_N(-1)", "centre": "attractive", "energy_released_eV": {"HSE06": 3.67, "DD-r²SCAN": 4.4, "HISS": 4.35, "r²SCAN": 3.12}, "barrier_rests_on_an_extended_curve_in": "HSE06, DD-r²SCAN and HISS", "barrier_on_the_curves_eV": {"HSE06": "2.0 to over 2.5, by where the extension begins", "DD-r²SCAN": "over 2.5", "HISS": "over 2.5", "r²SCAN": "not found, as too few points count"}, "Marcus's_barrier_eV": {"HSE06": 1.77, "DD-r²SCAN": "over 2.5", "HISS": 2.42, "r²SCAN": 1.23}, "emitted_light_eV": {"HSE06": 2.73, "DD-r²SCAN": 3.4, "HISS": 3.32, "r²SCAN": 2.23}, "its_width_at_0_K_eV": {"HSE06": 0.52, "DD-r²SCAN": 0.55, "HISS": 0.55, "r²SCAN": 0.51}, "absorbed_light_that_frees_the_carrier_eV": {"HSE06": 4.74, "DD-r²SCAN": 5.51, "HISS": 5.51, "r²SCAN": 4.14}, "doubts_on_the_cross_section": "An attractive centre often captures much faster through its hydrogen-like states.", "direct_multiphonon_cross_section_at_300_K_cm²": {"DD-r²SCAN": "under 1e-24", "HISS": "under 1e-24"}, "in_HSE06": {"coupling_eV_per_u½Å": 0.078, "coupling_taken_at": "P_N(-1)", "Sommerfeld_factor_at_300_K": 41.0}}, "agreement_between_methods": {"the_level_lies": {"in the gap's upper half": "HSE06, DD-r²SCAN, HISS and r²SCAN"}, "the_lower_barrier_on_the_curves_is": {"the electron's": "DD-r²SCAN and HISS"}, "the_electron's_capture_is": {"inverted": "HSE06, DD-r²SCAN, HISS and r²SCAN"}, "the_hole's_capture_is": {"inverted": "HSE06, DD-r²SCAN, HISS and r²SCAN"}, "range_of_λ_among_the_hybrids_as_percent_of_its_mean": 9}, "atoms_in_HSE06": {"orbital_that_takes_the_carrier": "By Löwdin's projections at x = 0.5 and one k-point, which can make like atoms differ, it has 59% on Si1 (mostly p), 10% on P1 (mostly p), 7% on N1 (mostly p) and 5% on N2 (mostly p), and 1% on the half of the atoms that is furthest from the defect.", "bonds_and_near_distances_that_change_most_Å_from_-1_to_-2": ["Si1–N2 1.740 → 1.869", "Si1–P1 2.110 → 2.218", "Si1–N1 1.722 → 1.822", "Si4–N2 1.729 → 1.703", "N1–Si5 1.728 → 1.703", "N2–Si6 1.706 → 1.684"], "columns": "atom | place at x = 0, in Å from the defect's middle | move to x = 1, in Å | moments at x = 0 and 1, in μB | Bader charges likewise", "nearest_atoms": ["Si1 | 0.51 0.74 0.52 | 0.27 0.21 0.00 | 0.49 0.00 | 2.19 1.55", "P1 | 0.04 -0.76 -0.89 | 0.00 0.08 0.10 | 0.09 0.00 | -1.92 -1.88", "N1 | -0.76 1.90 0.42 | -0.02 -0.01 -0.01 | 0.09 0.00 | -2.40 -2.40", "N2 | 0.51 -0.25 1.95 | 0.01 0.00 -0.03 | 0.06 0.00 | -2.38 -2.38", "N3 | -2.25 -0.71 0.38 | -0.02 -0.01 0.01 | 0.00 0.00 | -2.29 -2.29", "Si2 | -0.65 0.08 -2.68 | 0.03 -0.02 0.05 | 0.01 0.00 | 3.05 3.02", "Si3 | 2.08 -1.30 -1.10 | -0.04 0.02 0.01 | 0.02 0.00 | 3.02 2.99", "N4 | 2.81 -0.75 0.40 | 0.04 -0.07 0.00 | 0.03 0.00 | -2.38 -2.39", "Si4 | 1.97 -1.19 1.88 | -0.02 0.00 -0.01 | 0.01 0.00 | 3.19 3.19", "Si5 | -0.79 2.74 -1.09 | -0.01 -0.01 0.02 | 0.01 0.00 | 3.19 3.19", "Si6 | -0.52 0.07 3.27 | 0.02 0.00 -0.05 | 0.01 0.00 | 3.19 3.19"]}, "curves_in_HSE06": {"columns": "x | Q in u½Å | the cell's energy in eV above its own minimum, of P_N(-1) | of P_N(-2). Brackets mark a point that the curve leaves out, as one charge's electrons are changing their state there or before it, and a dash one that wasn't obtained.", "points": ["-2.36 | -5.09 | 2.501 | (5.365)", "-1.58 | -3.41 | 1.337 | (4.194)", "-0.96 | -2.07 | 0.562 | 2.854", "-0.44 | -0.95 | 0.128 | 1.694", "0.00 | 0.00 | 0.000 | 0.866", "0.25 | 0.54 | 0.045 | 0.499", "0.50 | 1.08 | 0.183 | 0.225", "0.75 | 1.61 | 0.413 | 0.057", "1.00 | 2.15 | 0.728 | 0.000", "1.39 | 3.00 | (1.334) | 0.140", "1.81 | 3.90 | (1.999) | 0.592", "2.26 | 4.87 | – | 1.382", "2.76 | 5.95 | – | 2.571"]}, "host_crystal": {"primitive_cell_Å": ["0.0000 0.0000 -2.9061", "3.8027 -6.5865 0.0000", "-7.6055 0.0000 0.0000"], "supercell_matrix": [[0, 2, 1], [0, 1, -1], [-4, -1, 0]], "nearest_image_Å": 13.2, "means_over_directions_in_r²SCAN": {"optical_permittivity": 4.02, "static_permittivity": 7.75, "mean_longitudinal_optical_phonon_meV": 130}, "masses_of_one_band_and_valley_in_HSE06": {"electron": {"density_of_states": 0.71, "harmonic_mean": 0.47}, "hole": {"density_of_states": 1.0, "harmonic_mean": 0.96}}}, "notes_on_the_results": {"notes_with_values_in_HSE06_unless_they_name_another_method": ["This P_N(-1) lies 1.22 eV above the lowest that was found at that charge, and so is metastable. The level between the two charges' lowest states is at 4.89 eV from the valence band's edge.", "P_N(-1) is never the lowest charge (a negative U), by at least 0.21 eV: 0 and -2 are equal at 5.10 eV from the valence band's edge.", "In HSE06 the range of the hole's barrier includes an extension from a point at which two orbitals seem to mix, which tends to be too high."]}, "run_times": ["HSE06 relaxation and search for lower electronic states in our DFT code, 4 runs (168 atoms): 19 to 35 s each on one H100.", "HSE06 in our DFT code: both charges' relaxations, the points of both curves, and the searches for lower electronic states (168 atoms): 112 s on one H100.", "HSE06 relaxation of the perfect supercell, and band edges in the primitive cell, in our DFT code (168 atoms): 27 s on one H200.", "HSE06 electron–phonon couplings with the band edges in our DFT code (168 atoms): 102 s on one H100.", "DD-r²SCAN in our DFT code: both charges' relaxations, the points of both curves, and the searches for lower electronic states (168 atoms): 144 s on one H100.", "DD-r²SCAN relaxation of the perfect supercell, and band edges in the primitive cell, in our DFT code (168 atoms): 17 s on one H200.", "HISS in our DFT code: both charges' relaxations, the points of both curves, and the searches for lower electronic states (168 atoms): 160 s on one H100.", "HISS relaxation of the perfect supercell, and band edges in the primitive cell, in our DFT code (168 atoms): 37 s on one H200.", "r²SCAN in our DFT code: both charges' relaxations, the points of both curves, and the searches for lower electronic states (168 atoms): 435 s on 32 vCPUs (Intel Xeon).", "r²SCAN relaxation of the perfect supercell, and band edges in the primitive cell, in our DFT code (168 atoms): 12 s on 32 vCPUs (AMD EPYC)."]}